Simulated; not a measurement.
{"fragment": "SiH4", "formula": "SiH4", "covered_by": "Si*, 6 in the cell, or 5.4 a nm²", "face": "Mo(321)", "about": "Part of a network of reactions for the thermal atomic layer deposition of Mo on itself. The slab was cut from the crystal at rev-vdW-DF2's lattice (a = 3.149 Å), and is 8.2 Å thick, with its lowest 45% of atoms held. It has narrow (110) terraces, between close-packed steps. In rev-vdW-DF2's tests of this slab with Cl, CO and an adatom, a finer k-mesh than the energies' moved an energy of adsorption by up to 0.02 eV (0.9%), a wider cell (where the site was the same) by 0.010 eV (0.5%), and more held layers by 0.007 eV (0.4%), where the percentages are of those energies' mean size.", "method": "Plane-wave PAW DFT in our DFT code. rev-vdW-DF2 made the structures and vibrations, from starts that learned potentials proposed, and r²SCAN+rVV10, optB88-vdW and RPBE are single points on those structures. optB88-vdW is close kin to rev-vdW-DF2, so their agreement shows little. RPBE has no dispersion, so it binds large fragments too weakly, to the slab and to each other. A star marks what is adsorbed. Energies are electronic, with no zero-point energy unless they say so. PET-MAD ran with D3 dispersion. The slab is Mo66, with its lowest 30 atoms held, in a cell of 1.11 nm² by 25 Å, with a dipole correction. Its k-mesh is 2×2 shifted for structures and 3×3 for energies, which are extrapolated from a Gaussian smearing of 0.2 eV. Each energy had a search for lower electronic states. rev-vdW-DF2's also tested for a magnet, and the other methods have spin only where it found one. In a bond or a structure the slab's atoms are marked (s) and the layer's (l), and z is from the slab's highest atom under the layer alone. Atoms count as bonded within 1.22 times the sum of their covalent radii plus 0.1 Å, and hollows of different stacking aren't told apart. Wavenumbers are with the slab held still, so by the reduced mass the stretch of a bond to one of its atoms is too low, by up to about half where that atom is much the lighter. The layer is held still too, so the stretch of a heavy atom's bond to one of its light atoms can be several times too low. The layer serves as the surface. Its atoms stay near their places in the lowest arrangement found in which all touch the slab, and none of the slab's moves by over about 1.8 Å. Each energy is taken against that layer alone. Whatever the equation names is added to the whole layer. Whether such a layer would form, or last at a process's temperature, isn't tested here.", "the_layer_alone_in_rev-vdW-DF2": {"copies_by_their_bonds": {"Si to 6 Mo": 6}, "contacts_of_bonding_length_between_copies": {"Si–Si": 6}}, "known_errors": ["Against 9 binding energies of H, O and small molecules on Ru, Rh and Ir, derived from measurements, the mean absolute error was 0.33 eV (29% of the mean size) in rev-vdW-DF2, 0.49 (43%) in r²SCAN+rVV10, 0.33 (29%) in optB88-vdW and 0.29 (25%) in RPBE. In rev-vdW-DF2, all of them were too strong. RPBE's error is mostly that of NH₃ and two alkanes, which it binds too weakly or not at all. In rev-vdW-DF2, 7 differences between them of over 0.2 eV (0.61 on average) were 25% off, and 100% had the right sign. So rev-vdW-DF2 missed our pass mark (0.2 eV and 25%, with differences under 50% off and 85% right in sign). Trends between faces are barely tested. No measured case had a halogen, a precursor or a large ligand, or was on Mo or a compound.", "That check is of clean faces. Among spectators only two values were checked, water's binding among O on Ru and CO's barrier to burning among O on Rh (with 0.44 of a layer, against the measured 0.5), and the mean absolute error was 0.18 eV (20% of the mean size) in rev-vdW-DF2, 0.33 (37%) in r²SCAN+rVV10, 0.18 (21%) in optB88-vdW and 0.27 (30%) in RPBE. These are too few for a pass.", "A lower arrangement may exist. A fragment that is no step's reactant has seldom had such a start.", "Of 161 random states and tops on covered faces, a search twice as long from another seed found one lower by over 0.1 eV for 29 (18%), by 1.12 eV at most, and only a higher one for 25. It found one for 1 of the 2 that had none.", "In 14 random cases with no spin in the narrower cells, VASP's r²SCAN+rVV10 gave the saddles' heights over their two ends within 0.008 eV of this program's on average (1.0% of their mean size), and 0.04 eV at worst."], "search": "The learned potential PET-MAD relaxed 32 starts, and then 16 changes to the lowest. The starts brought the free molecule down onto the layer, and as that could bond its centre to the surface, 24 more were docked. Another learned potential relaxed the lowest again, with more starts. DFT relaxed 2 of the proposed structures.", "reaction": "SiH4(g) → SiH4*", "its_energy_eV": {"covered": {"rev-vdW-DF2": -1.57, "r²SCAN+rVV10": -1.76, "optB88-vdW": -1.45, "RPBE": -0.92, "range": "0.84 eV, 59% of their mean size (0.31 eV without RPBE)", "signs": "agree"}}, "in_rev-vdW-DF2": {"bonded": "Si to 2 Mo; H to 1 Mo (×2)", "bonds_to_the_slab_Å": {"Si1–Mo(s)": [2.58, 2.65], "H2–Mo(s)": [1.83], "H4–Mo(s)": [1.87]}, "own_bonds_Å": {"Si1–H2": 1.76, "Si1–H3": 1.5, "Si1–H4": 1.69, "Si1–H5": 1.49}, "bader_charge_e": -0.42, "bader_charges_e": {"Si1": 1.91, "H2": -0.48, "H3": -0.65, "H4": -0.54, "H5": -0.65}, "work_function_eV": {"the_layer_alone": 4.76, "with_it": 4.8}, "wavenumbers_cm-1": "108 121 283 339 454 566 645 727 838 918 1157 1407 1499 2117 2140", "structure_Å": "Si1 0.00 0.00 2.18; H2 -1.15 1.27 1.78; H3 0.59 0.72 3.35; H4 1.29 -1.04 1.86; H5 -0.94 -1.02 2.73; Mo(s) -0.49 1.39 0.07; Mo(s) 1.56 -0.48 0.10"}, "notes": ["On the clean face it relaxed to SiH2* + 2 H*."], "doubts": ["Some of these results are doubtful; see the notes after them."], "notes_on_the_results": {"doubts": ["In rev-vdW-DF2 1 of 2 starts of SiH4* didn't stay as they were. The lowest of those became SiH3* + H*, 0.39 eV below the given state, which may be short-lived.", "On PET-MAD 14 of 32 starts of SiH4* broke up, so it may split as it lands. Its state is only the lowest that stayed whole."]}, "run_times": ["a search for a fragment's layers with the learned potential PET-MAD (92 atoms): 1,812 s on 16 vCPUs (AMD EPYC).", "anneals by molecular dynamics, and relaxations with a learned potential, and not DFT (72 atoms): 118 s on one shared H100.", "relaxations with a learned potential, and not DFT, 2 runs (72 to 77 atoms): 1 to 6 s each on one shared H100.", "rev-vdW-DF2 relaxation of a slab in our DFT code, 4 runs (72 to 77 atoms): 75 to 196 s each on 16 vCPUs (AMD EPYC, Intel Xeon).", "rev-vdW-DF2 single point on a slab in our DFT code, with a search for lower electronic states, 3 runs (72 to 77 atoms): 23 to 434 s each on 16 vCPUs (AMD EPYC).", "a search for a fragment's poses with the learned potential PET-MAD (77 atoms): 224 s on 16 vCPUs (AMD EPYC).", "r²SCAN+rVV10 single point on a slab in our DFT code, with a search for lower electronic states, 2 runs (72 to 77 atoms): 201 to 240 s each on 16 vCPUs (AMD EPYC, Intel Xeon).", "optB88-vdW single point on a slab in our DFT code, with a search for lower electronic states, 2 runs (72 to 77 atoms): 59 to 76 s each on 16 vCPUs (Intel Xeon).", "RPBE single point on a slab in our DFT code, with a search for lower electronic states, 2 runs (72 to 77 atoms): 57 to 165 s each on 16 vCPUs (AMD EPYC, Intel Xeon).", "rev-vdW-DF2 force constants of an adsorbate by finite differences in our DFT code (77 atoms): 824 s on 16 vCPUs (Intel Xeon)."]}